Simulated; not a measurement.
{"formula": "BaGe7P12", "space_group": "R-3", "property": "band gap's change with temperature", "method": {"name": "the non-adiabatic theory of Allen, Heine and Cardona, with r²SCAN's electrons and harmonic phonons from displaced atoms in a supercell, and a learned potential's thermal expansion", "program": "VASP 6.6.1, with our DFT code for the Born charges, the electronic permittivity and the expansion's effect on the gap; UPET 0.3.1 for the learned potentials; phonopy 4.13.0 to test the phonons; and our own scripts for the force constants, the longest polar waves, Fröhlich's estimate and the expansion", "known_error": "In our tests on tetrahedral group IV, III–V and II–VI semiconductors, 12 slopes near 300 K were typically 12% off measurement, mostly too gentle, and 15 zero-point shifts 40% off (most against the values in Miglio et al., arXiv:2011.12765), mostly too large in size, but other crystals may err far more: in LiH the method missed nearly all of the gap's measured fall from 0 to 300 K."}, "notes": ["Each shift, and each change of the cell, is from the static crystal, whose atoms are at rest. A band edge's shift is positive upward in energy. The edges' wave vectors are the ground state's, and a real or warm crystal may order its valleys otherwise. Excitons, spin–orbit coupling and the phonons' anharmonicity are left out.", "The thermal expansion is by the quasi-harmonic approximation to first order, in the learned potential PET-OMAD, on a structure that the potential relaxed and DFT didn't. Its strains are put on the cell that is given, and DFT gives their effect on the gap.", "Such potentials' expansions are typically 10 to 20% off measurement, and sometimes far more, and they often err on which axis expands more.", "The phonons were calculated in one supercell, of 40 atoms and with one wave vector for its electrons, and interpolated to a mesh of 12×12×12, with a correction for longer polar waves.", "Fröhlich's binding, αħω, is what the field of the polar phonons alone would give a carrier at its band edge, and is only for comparison. Its mass is the square of the mean of √m over directions and over the edge's bands, a polar phonon's energy from the edge.", "A band edge's k is in the reciprocal vectors of the cell that is given.", "The gap at 300 K is the ground state's gap plus the shift, so it has that gap's error.", "The remaining notes are on the crystal's structure and ground state.", "The gap in r²SCAN is typically 20 to 30% too narrow, by our tests."], "caution": "Some of these results are doubtful; see the notes after them.", "structure": {"cell": {"a": 12.728, "c": 9.342}, "sites": [["Ba", "3a", 0, 0, 0], ["Ge", "3b", 0, 0, 0.5], ["Ge", "18f", 0.0296, 0.4284, 0.0461], ["P", "18f", 0.0047, 0.5701, 0.7062], ["P", "18f", 0.067, 0.8945, 0.6815]], "relaxed_in": "r²SCAN", "starting_structure": "a calculated one from the Open Quantum Materials Database"}, "values": {"slope_at_300_K_meV_per_K": -0.45, "zero_point_shift_meV": -88, "shift_at_300_K_meV": -178, "change_from_0_to_300_K_meV": -90, "band_gap_at_300_K_in_r²SCAN_eV": 1.1, "by_vibrations_at_a_fixed_lattice": {"slope_at_300_K_meV_per_K": -0.44, "zero_point_shift_meV": -86, "shift_at_300_K_meV": -173}, "by_thermal_expansion": {"slope_at_300_K_meV_per_K": -0.01, "zero_point_shift_meV": -2, "shift_at_300_K_meV": -4}, "valence_edge_at_a_fixed_lattice": {"at": "the zone-boundary point k = (0.5, 0, 0.5)", "slope_at_300_K_meV_per_K": 0.1, "zero_point_shift_meV": 22, "shift_at_300_K_meV": 40}, "conduction_edge_at_a_fixed_lattice": {"at": "a point near k = (0.83, −0.4, 0.34)", "slope_at_300_K_meV_per_K": -0.34, "zero_point_shift_meV": -65, "shift_at_300_K_meV": -133}, "frohlich_coupling": {"hole": 0.58, "electron": 0.69}, "frohlich_binding_meV": {"hole": 9, "electron": 11}, "frohlich_mass_m_e": {"hole": 0.5, "electron": 0.69}, "mean_electronic_permittivity": 11.4, "mean_static_permittivity": 16.2, "mean_polar_phonon_meV": 15, "mean_phonon_meV": 30, "rms_displacement_along_one_axis_pm": {"P": {"0 K": 5.0, "300 K": 9.0}, "Ge": {"0 K": 4.1, "300 K": 8.7}, "Ba": {"0 K": 5.0, "300 K": 15.4}}, "volume_change_in_a_learned_potential_percent": {"0 K": 0.39, "300 K": 0.88}, "axes_change_at_300_K_in_a_learned_potential_percent": {"a": 0.33, "c": 0.22}}, "measured": ["Measured: band gap 1.6 eV (powder, diffuse reflectance)."], "ground_state": {"method": "r²SCAN", "program": "our DFT code", "energy_above_hull_meV_per_atom": 0, "band_gap_eV": 1.28, "magnetic_order": "none"}, "notes_on_the_results": {"notes": ["A second learned potential, PET-MAD, gives its own expansion, likewise of a structure that it relaxed, which moves the gap by −4 meV at 0 K and −10 meV at 300 K, with a slope of −0.029 meV/K.", "Halving that mesh moves the shifts at 0 and 300 K by 6 and 3 meV, and the slope by 0.01 meV/K.", "The conduction edge's shift was taken 0.06 Å⁻¹ from it, at the nearest point that the sums' meshes hold, which makes it less sure.", "In VASP's runs for the vibrations, the gap between the wave vectors of the ground state's edges is 1.28 eV before any shift."]}, "run_times": {"this_property": ["Our DFT code, r²SCAN single point (20 atoms, 4×4×4 k-mesh): 12 s on 4 vCPUs (AMD EPYC).", "Our DFT code, r²SCAN single point, 7 runs (20 atoms, 100 k-points): 8 to 9 s each on 16 vCPUs (AMD EPYC), summing to 57 s.", "Our DFT code, r²SCAN DFPT permittivity and Born charges with their ground state (20 atoms, 4×4×4 k-mesh, further k-points of its own for the field's response): 47 s on 16 vCPUs (AMD EPYC).", "The learned potential PET-OMAD, relaxation, and quasi-harmonic phonons in supercells (20-atom unit cell): 3.7 min on 4 vCPUs (AMD EPYC).", "Our DFT code, r²SCAN single point with band energies, 7 runs (20 atoms, 3×3×3 k-mesh, bands at 32 k-points): 8 to 11 s each on 16 vCPUs (AMD EPYC), summing to 64 s.", "Our DFT code, r²SCAN single point with band energies (20 atoms, 3×3×3 k-mesh, bands at 1 k-point): 9 s on 4 vCPUs (AMD EPYC).", "The learned potential PET-MAD, relaxation, and quasi-harmonic phonons in supercells (20-atom unit cell): 4.8 min on 4 vCPUs (AMD EPYC)."]}}